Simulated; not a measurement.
{"formula": "ScMnZn11", "space_group": "C2/m", "property": "altermagnetism and spin splitting", "method": {"name": "r²SCAN", "program": "dft", "known_error": "Its classing of a given order agreed with a second analysis for all 137 antiferromagnets in our tests, so it is as sure as the calculated order and structure."}, "notes": ["These values belong to the calculated collinear order, which may well not be the real one, and another order would have others.", "The remaining notes are on the crystal's structure and ground state.", "r²SCAN can give a metal moments that are too large, or that the real one lacks, and can choose the wrong order."], "caution": "The crystal's structure or ground state is in some doubt; see the notes after the results.", "structure": {"cell": {"a": 5.09, "b": 12.307, "c": 6.63, "beta": 111.85}, "sites": [["Sc", "2a", 0, 0, 0], ["Mn", "2c", 0, 0, 0.5], ["Zn", "2d", 0, 0.5, 0.5], ["Zn", "4e", 0.25, 0.25, 0], ["Zn", "8j", 0.1087, 0.3924, 0.214], ["Zn", "8j", 0.1653, 0.1746, 0.3507]], "relaxed_in": "r²SCAN", "starting_structure": "a calculated one from the Alexandria database"}, "values": {"is_altermagnet": false, "largest_spin_moment_within_a_sphere_μB": 3.55}, "ground_state": {"method": "r²SCAN", "program": "dft", "energy_above_hull_meV_per_atom": 24, "magnetic_order": "antiferromagnetic"}, "notes_on_the_results": {"notes": ["In the calculated order, spins are opposed in all of the Mn–Mn pairs at 5.09 Å and in all at 6.63 Å. The real crystal's pattern can be another.", "It isn't an altermagnet, since a translation takes one spin's atoms to the other's, which makes the two spins' bands the same at every k-point. None of the orders that were searched is one.", "The remaining notes are on the crystal's structure and ground state.", "A non-collinear magnetic order, of which none was calculated, is likely to be lower."]}}